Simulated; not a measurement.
{"formula": "Mn6RuRh", "space_group": "P4/mmm", "property": "Bader charges", "method": {"name": "r²SCAN, with Bader's analysis of the density", "program": "our DFT code", "known_error": "In our tests on over 100 crystals, our DFT code's and VASP's mean charges of an element differed by 0.01 e in the median, and by about 0.3 e at most, in perchlorates, where our DFT code's match a calculation with all the electrons."}, "notes": ["Sites are numbered by element in the order of the structure's list, and are given only where an element's atoms differ by 0.05 e or more.", "A Bader charge is not an oxidation state: in a salt it's usually smaller, and in an alloy it also counts how the atoms share the space.", "Our own script averages the atoms' charges, and gives any maximum of the density on a bond between two like atoms of a non-metal or metalloid to those atoms.", "Electrons between the atoms, as in an electride, count as an atom's unless the density has a maximum there.", "The remaining notes are on the crystal's structure and ground state.", "r²SCAN can give a metal moments that are too large, or that the real one lacks, and can choose the wrong order.", "r²SCAN's large moments on Mn made several metals' volumes over 5% too large in our tests."], "values": {"mean_charges_e": {"Mn": 0.37, "Ru": -1.07, "Rh": -1.18}, "charges_of_unlike_sites_e": {"Mn1": 0.27, "Mn2": 0.43}, "mean_basin_volumes_Å3": {"Mn": 12.3, "Ru": 19.0, "Rh": 19.0}}, "structure": {"cell": {"a": 5.616, "c": 3.549}, "sites": [["Mn", "2e", 0, 0.5, 0.5], ["Mn", "4j", 0.2499, 0.2499, 0], ["Ru", "1b", 0, 0, 0.5], ["Rh", "1d", 0.5, 0.5, 0.5]], "relaxed_in": "r²SCAN", "starting_structure": "a calculated one from the Alexandria database"}, "ground_state": {"method": "r²SCAN", "program": "our DFT code", "energy_above_hull_meV_per_atom": 6, "magnetic_order": "ferrimagnetic"}, "run_times": {"this_property": ["Our DFT code, r²SCAN single point with Bader charges (8 atoms, 784 k-points, spin-polarised): 78 s on 4 vCPUs (AMD EPYC)."]}}